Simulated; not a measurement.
{"formula": "(NH4)2PO3F", "space_group": "Pna2_1", "property": "effective masses", "method": {"name": "r²SCAN+rVV10 without spin–orbit coupling or phonons, as the bare bands' conductivity masses, averaged over each edge's carriers at 300 K", "program": "The DFT code and BoltzTraP2 26.3.1"}, "notes": ["A carrier's mass is the harmonic mean over directions.", "The distance to the next band is the least at one k-point, among the states within 0.1 eV of the edge.", "Values are capped at 50 mₑ. A heavier mass is only rough, and the interpolation's noise can make it far too light.", "The remaining notes are on the crystal's structure and ground state.", "In a crystal of molecules, the gap in r²SCAN+rVV10 was typically 35 to 45% narrower than by G₀W₀ in our tests."], "caution": "Some of these results are doubtful; see the notes after them.", "values": {"electron_mass_mₑ": 0.54, "electron_masses_by_direction_mₑ": {"along b": 0.53, "along a": 0.54, "along c": 0.56}, "electron_density_of_states_mass_mₑ": 0.54, "effective_density_of_conduction_states_at_300_K_per_cm3": 9.9e+18, "conduction_bottom_at": "Γ", "distance_to_the_next_conduction_band_eV": 1.08, "hole_mass_mₑ": 8.8, "hole_masses_by_direction_mₑ": {"along b": 4.3, "along c": 11, "along a": "over 50"}, "hole_density_of_states_mass_mₑ": 9.8, "effective_density_of_valence_states_at_300_K_per_cm3": 7.7e+20, "valence_top_at": "Γ", "distance_to_the_next_valence_band_eV": 0.0}, "structure": {"cell": {"a": 7.865, "b": 11.289, "c": 5.943}, "sites": [["N", "4a", 0.0908, 0.1884, 0], ["N", "4a", 0.1403, 0.5395, 0.0041], ["H", "4a", 0.0303, 0.8245, 0.563], ["H", "4a", 0.0098, 0.5291, 0.0188], ["H", "4a", 0.0905, 0.2175, 0.8373], ["H", "4a", 0.1589, 0.1098, 1.0085], ["H", "4a", 0.1557, 0.2498, 0.0981], ["H", "4a", 0.1726, 0.6255, 0.0519], ["H", "4a", 0.1766, 0.5232, 0.8391], ["H", "4a", 0.2009, 0.4774, 0.1043], ["P", "4a", 0.1883, 0.8736, 0.9859], ["O", "4a", 0.2012, 0.7704, 0.1436], ["O", "4a", 0.2144, 0.4842, 0.5569], ["O", "4a", 0.2143, 0.8464, 0.7378], ["F", "4a", 0.0065, 0.0844, 0.498]], "relaxed_in": "r²SCAN+rVV10", "starting_structure": "a measured one from the Crystallography Open Database"}, "ground_state": {"method": "r²SCAN+rVV10", "program": "dft", "energy_above_hull_meV_per_atom": 0, "magnetic_order": "none"}, "notes_on_the_results": {"notes": ["Holes, whose edge lies at Γ: 4.29 mₑ along b, 11.1 along c and 58 along a, with a harmonic mean of 8.80. Their density-of-states mass, with all bands and valleys, is 9.84 mₑ. At the edge's own wavevector, the next band lies 0.04 eV lower. Among the states within 0.1 eV of the edge, that vertical distance falls to zero."], "on_the_method": {"known_error": "We have no test on crystals of molecules or on bands as narrow as its holes', whose masses depend strongly on the functional, and whose real carriers often hop as small polarons."}}, "run_times": {"this_property": ["r²SCAN+rVV10 single point with band energies, 5 runs (60 atoms, 16 k-points): from 11 s (bands at 28 k-points) to 3.1 min (bands at 320 k-points) on 16 vCPUs, summing to 5.7 min.", "BoltzTraP2, band interpolation and Boltzmann transport (60 atoms, 5 bands, 284 irreducible k-points): 4 s on 4 vCPUs (AMD EPYC).", "Together these used 91 vCPU-minutes."]}}